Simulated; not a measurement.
{"what": "The passage of one Sr atom through monolayer 1H-MoS₂ with two S vacancies, one in each face and as close as they can be.", "series": ["Metals through monolayer 1H-MoS₂ with two S vacancies, one in each face and as close as they can be (the metal changes)", "Sr through openings in monolayer 1H-MoS₂ (the opening changes)", "Sr through sheets with two chalcogen vacancies, one in each face and as close as they can be (the sheet changes)"], "method": "Plane-wave PAW DFT in our DFT code, with a smooth cutoff about 450 eV, Gaussian smearing of 0.01 eV, a dipole correction and a search for lower electronic states at each minimum and top. Structures, and every value that names no other method, are from r²SCAN+rVV10 on Γ alone, at its own lattice constant. The values of HSE06+rVV10, rev-vdW-DF2, RPBE are single points at those structures, and not their own minima or saddles. HSE06's rVV10 has our DFT code's own fitted damping. RPBE has no dispersion. Each value under energies includes the change that r²SCAN+rVV10 gave on a Γ-centred 3×3 k-mesh. The periodic cell is neutral, with one guest, and the sheet free-standing, with no substrate, metal film or field. Energies are static, with no zero-point or thermal terms, and with collinear spin and no spin–orbit coupling.", "search": "The learned potential PET-MAD-S 1.6 proposed the structures: it dropped the atom on up to ten spots of each face (or of one, where they're alike) and put it at 16 random places in the sheet, all within 2.4 Å of the defect's middle, and relaxed 11 ways through, of which 2 had their minima relaxed in DFT. The minima and tops given here were then relaxed in r²SCAN+rVV10, with every atom free and the cell fixed, the tops by a climbing elastic band. The atom was also dropped into the widest channel in r²SCAN+rVV10 itself. The path is the lowest over all those hops, which may be joined through copies by symmetry. Hops that looked far lower than the highest weren't climbed. No path was tried on which the atom stays behind in place of one of the sheet's, so a lower route may exist.", "lab_check": "The barriers are unchecked, as we found no measured one for a metal's passage through a known opening. Against related measurements, mostly on supported sheets or bulk crystals, r²SCAN+rVV10 missed two of our marks. Taking a top under the free atom's energy plus 0.3 eV as passable, it gave 4 of 5 reported outcomes (3 of them inferred with DFT's help), but not the only one that was blocked, Au at bilayer silica. For K on graphene it gave a binding 46% (0.46 eV) stronger, and a height just over 7% lower, than those on graphite, against marks of 25% and 7%. It met our marks on 6 bond lengths in graphene's holes (1.2% off on average; 4 are EXAFS fits of N-doped carbon powders) and on adatoms' sites and magnetism (5 of 6 right, but not Co's site).", "known_errors": "The search can miss a lower path or minimum. A second one, with other random starts and twice the effort, moved 5 of 58 random cases' barriers by over 0.1 eV: one down by 0.4 eV (53%), and four up by 8 to 14%. Another learned potential led DFT to a barrier over 0.1 eV lower in 2 of 27 (by 4 to 5%), and to such a deeper minimum in 1 of 28 (by 7% of its binding). Cells about twice as large moved 10 barriers by 0.05 eV on average (1.5% of their mean, but 45% of the smallest), and their binding energies by up to 7%, though the cases that depend most on the k-mesh weren't among them. In 4 cases VASP, on the same structures, differed by up to 0.02 eV in the barrier (at most 8%) and up to 0.13 eV in the binding energy (29% of that one).", "definitions": "A minimum counts if the guest has pulled none of the sheet's atoms from its place and lies within 3.2 Å of the defect's axis, or else only where no other was found. A landing is the lowest such one that an atom dropped from that side relaxed into, which can lie within the sheet, or at which the proposed paths stopped at over 2.1 Å from the middle on that side, if the way from there has the same top. A barrier is the path's top over that landing, so it leaves out the energy to get away again afterwards. The binding energy is the free atom's and the empty sheet's, less that of the deepest minimum that counts, which needn't lie on the path. A height is over the sheet's middle plane, as that lies about the atom. The solid metal is fcc Sr.", "empty_sheet": {"cell": "Mo27S52", "unstrained_lattice_constant_A": 3.172, "faces_are_alike": true, "widest_straight_channel_radius_to_the_nuclei_A": 1.73, "cell_moment_muB": {"r²SCAN+rVV10": 0.0, "HSE06+rVV10": 0.0, "rev-vdW-DF2": 0.0, "RPBE": 0.0}, "highest_filled_and_lowest_empty_level_from_the_upper_vacuum_eV": {"r²SCAN+rVV10": [-6.07, -4.88], "HSE06+rVV10": [-6.38, -4.7]}, "about": "This is the lowest form that was found from starts near the plain cut. One whose atoms have hopped to other sites could be lower.", "largest_move_as_the_opening_relaxed_A": 0.18}, "free_atom_moment_muB": {"r²SCAN+rVV10": 0.0, "HSE06+rVV10": 0.0, "rev-vdW-DF2": 0.0, "RPBE": 0.0}, "energies": {"barrier_from_above_eV": {"r²SCAN+rVV10": 6.99, "HSE06+rVV10": 6.26, "rev-vdW-DF2": 6.93, "RPBE": 7.37}, "binding_energy_eV": {"r²SCAN+rVV10": 4.09, "HSE06+rVV10": 4.09, "rev-vdW-DF2": 3.5, "RPBE": 2.89}, "top_over_the_free_atom_eV": {"r²SCAN+rVV10": 2.89, "HSE06+rVV10": 2.17, "rev-vdW-DF2": 3.43, "RPBE": 4.47}, "deepest_minimum_over_the_solid_metal_eV": {"r²SCAN+rVV10": -2.11}, "top_over_the_solid_metal_eV": {"r²SCAN+rVV10": 4.87}, "deepest_minimum_over_an_adatom_on_the_perfect_sheet_eV": {"r²SCAN+rVV10": -2.33, "HSE06+rVV10": -2.51, "rev-vdW-DF2": -2.2, "RPBE": -2.19}, "top_over_an_adatom_on_the_perfect_sheet_eV": {"r²SCAN+rVV10": 4.65, "HSE06+rVV10": 3.75, "rev-vdW-DF2": 4.73, "RPBE": 5.17}}, "agreement": {"barrier_from_above": "The 4 functionals span 1.11 eV (16% of r²SCAN+rVV10's value), and agree on the sign.", "binding_energy": "The 4 functionals span 1.20 eV (29% of r²SCAN+rVV10's value), and agree on the sign.", "top_over_the_free_atom": "The 4 functionals span 2.30 eV (80% of r²SCAN+rVV10's value), and agree on the sign."}, "rates": {"about": "log₁₀ of the passages a second of an atom at the upper landing, by Arrhenius's law with an assumed, and not calculated, attempt frequency of 10¹³ per second. It leaves out getting away on the far side, and the atom's leaving by easier ways.", "at_100_C": {"r²SCAN+rVV10": -81.4, "HSE06+rVV10": -71.5, "rev-vdW-DF2": -80.6, "RPBE": -86.5, "spread_in_decades": 15.0}, "at_400_C": {"r²SCAN+rVV10": -39.3, "HSE06+rVV10": -33.9, "rev-vdW-DF2": -38.9, "RPBE": -42.2, "spread_in_decades": 8.3}}, "landing_from_above": {"height_A": 2.81, "nearest_neighbours_A": {"S": [3.18, 3.19, 3.2], "Mo": [3.3, 3.31, 3.31]}, "guest_hirshfeld_moment_muB": 0.0, "guest_bader_charge_e": 1.53, "largest_move_of_a_sheet_atom_A": 0.18, "cell_moment_muB": {"r²SCAN+rVV10": 0.0, "HSE06+rVV10": 0.0, "rev-vdW-DF2": 0.0, "RPBE": 0.0}, "highest_filled_and_lowest_empty_level_from_the_upper_vacuum_eV": {"r²SCAN+rVV10": [-4.49, -3.74], "HSE06+rVV10": [-4.81, -3.58]}}, "top_of_the_path": {"height_A": 0.0, "nearest_neighbours_A": {"Mo": [2.52, 2.69, 2.7, 3.39, 3.39], "S": [3.08, 3.08, 3.08, 3.08]}, "guest_hirshfeld_moment_muB": 0.0, "guest_bader_charge_e": 1.1, "sheet_bonds_made": ["Mo–S from 4.14 to 2.48 Å", "Mo–S from 4.14 to 2.48 Å"], "largest_move_of_a_sheet_atom_A": 1.78, "cell_moment_muB": {"r²SCAN+rVV10": 0.0, "HSE06+rVV10": 0.0, "rev-vdW-DF2": 0.0, "RPBE": 0.0}, "highest_filled_and_lowest_empty_level_from_the_upper_vacuum_eV": {"r²SCAN+rVV10": [-5.51, -4.77], "HSE06+rVV10": [-5.89, -4.66]}, "energy_of_bending_the_sheet_alone_eV": 5.4}, "path": {"about": "From above to below, in r²SCAN+rVV10, without the finer mesh. Energies count from the landing from above, and the images' include the smearing's entropy.", "steps": [{"minimum_eV": 0.0, "height_A": 2.81, "nearest_neighbours_A": {"S": [3.18, 3.19, 3.2], "Mo": [3.3, 3.31, 3.31]}}, {"hop": "climbed", "top_eV": 6.95, "images_height_A": [2.81, 2.62, 2.47, 1.33, 0.0, -1.22, -2.34, -2.62, -2.81], "images_eV": [0.0, 1.79, 3.14, 5.53, 6.95, 5.82, 3.27, 1.81, 0.0], "images_cell_moment_muB": [0.0, 0.0, 0.0, 0.0, 0.0, 0.0, 0.0, 0.0, 0.0]}, {"minimum_eV": 0.0, "height_A": -2.81, "nearest_neighbours_A": {"S": [3.18, 3.19, 3.2], "Mo": [3.3, 3.31, 3.31]}}], "crosses_this_far_from_the_axis_A": 0.9, "higher_paths_tops_eV": [7.11]}, "structures": {"about": "Cartesian positions in Å, from r²SCAN+rVV10, of the guest and of 24 of the sheet's atoms about its way.", "cell": [[14.276, 8.242, 0.0], [-14.276, 8.242, 0.0], [0.0, 0.0, 17.0]], "empty": ["Mo 3.12 -1.80 0.00", "Mo 1.43 0.82 0.00", "S 3.05 0.02 1.55", "S 3.05 0.02 -1.55", "Mo 4.71 0.92 0.00", "Mo -1.43 0.82 0.00", "Mo -3.15 3.62 0.00", "S -1.54 2.63 1.55", "S -1.54 2.63 -1.55", "Mo 0.00 3.60 0.00", "S 1.54 2.63 1.55", "S 1.54 2.63 -1.55", "Mo 3.15 3.62 0.00", "S 4.75 2.74 1.55", "S 4.75 2.74 -1.55", "Mo -3.12 -1.80 0.00", "S -1.51 -2.65 1.55", "S -1.51 -2.65 -1.55", "Mo 1.56 -4.54 0.00", "Mo 0.00 -1.65 0.00", "S 1.51 -2.65 1.55", "S 1.51 -2.65 -1.55", "S -3.05 0.02 1.55", "S -3.05 0.02 -1.55"], "landing_from_above": ["Sr 0.13 0.07 2.76", "Mo 3.15 -1.77 -0.02", "Mo 1.52 0.88 -0.12", "S 3.06 0.04 1.52", "S 3.16 0.01 -1.60", "Mo 4.75 0.93 -0.01", "Mo -1.49 0.66 -0.06", "Mo -3.13 3.59 0.01", "S -1.48 2.55 1.52", "S -1.51 2.61 -1.56", "Mo 0.04 3.62 -0.02", "S 1.57 2.63 1.52", "S 1.59 2.73 -1.60", "Mo 3.18 3.65 -0.01", "S 4.76 2.75 1.55", "S 4.77 2.76 -1.56", "Mo -3.19 -1.84 -0.02", "S -1.57 -2.64 1.56", "S -1.59 -2.70 -1.60", "Mo 1.54 -4.50 0.01", "Mo -0.17 -1.62 -0.06", "S 1.47 -2.55 1.52", "S 1.51 -2.61 -1.56", "S -3.07 -0.04 1.56", "S -3.13 -0.03 -1.60"], "top_of_the_path": ["Sr 0.79 0.46 0.00", "Mo 3.24 -1.89 0.00", "Mo 2.97 1.72 0.00", "S 3.39 -0.07 1.57", "S 3.39 -0.07 -1.57", "Mo 5.16 0.65 0.00", "Mo -1.90 0.62 0.00", "Mo -3.11 3.55 0.00", "S -1.51 2.53 1.52", "S -1.51 2.53 -1.52", "Mo -0.02 3.75 0.00", "S 1.63 2.97 1.57", "S 1.63 2.97 -1.57", "Mo 3.14 4.14 0.00", "S 4.68 2.70 1.50", "S 4.68 2.70 -1.50", "Mo -3.34 -1.93 0.00", "S -1.80 -2.81 1.64", "S -1.80 -2.81 -1.64", "Mo 1.52 -4.47 0.00", "Mo -0.41 -1.95 0.00", "S 1.44 -2.58 1.52", "S 1.44 -2.58 -1.52", "S -3.33 -0.15 1.64", "S -3.33 -0.15 -1.64"]}, "run_times": ["relaxation with r²SCAN+rVV10 in our DFT code (3 atoms): 6 s on 8 vCPUs (AMD EPYC).", "starting structures, relaxed by the learned potential PET-MAD-S 1.6 (79 atoms): 47 s on 4 vCPUs (AMD EPYC).", "r²SCAN+rVV10 relaxations in our DFT code, with searches for lower electronic states, 17 runs (79 to 80 atoms): 88 to 279 s each on 16 vCPUs (AMD EPYC, Intel Xeon).", "a search for resting places and paths, by the learned potential PET-MAD-S 1.6 (80 atoms): 1,475 s on 8 vCPUs (Intel Xeon).", "r²SCAN+rVV10 climbing elastic band in our DFT code, with a search for lower electronic states at its top, 4 runs (80 atoms): 550 to 9,138 s each on 16 vCPUs (AMD EPYC, Intel Xeon).", "single points in our DFT code, with searches for lower electronic states, by r²SCAN+rVV10, rev-vdW-DF2, RPBE, 4 runs (1 to 80 atoms): 79 to 2,479 s each on 16 vCPUs (AMD EPYC, Intel Xeon).", "HSE06+rVV10 single point in our DFT code, started from r²SCAN+rVV10's, with searches for lower electronic states, 2 runs (80 atoms): 2,640 to 3,587 s each on 16 vCPUs (Intel Xeon).", "single points in our DFT code, with searches for lower electronic states, by r²SCAN+rVV10 (79 atoms): 395 s on 16 vCPUs (Intel Xeon).", "HSE06+rVV10 single point in our DFT code, started from r²SCAN+rVV10's, with searches for lower electronic states (1 atoms): 13 s on one H200.", "HSE06+rVV10 single point in our DFT code, started from r²SCAN+rVV10's, with searches for lower electronic states (79 atoms): 34 s on one H100.", "r²SCAN+rVV10 relaxation of the solid metal in our DFT code (1 atoms): 110 s on 8 vCPUs (AMD EPYC)."]}